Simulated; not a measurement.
{"formula": "AsTeSe2", "space_group": "P1", "property": "phonon spectrum", "method": {"name": "harmonic phonons by finite displacements in r²SCAN+rVV10", "program": "Our DFT code for the forces and phonopy 4.13 for the interpolation, with our own scripts for the force constants and sums", "known_error": "In our tests of r²SCAN, 11 of 136 crystals with a measured structure had an imaginary mode, and in 7 crystals whose lowest mode was at 20i to 73i cm⁻¹, VASP's lay within 9 cm⁻¹ of it."}, "notes": ["The force constants are from frozen waves at 8 distinct wavevectors, on a superlattice that is at least 9 Å across.", "The LO–TO splitting is from Born charges and ε∞ found by perturbation theory in our DFT code with r²SCAN.", "The optical frequencies at Γ are without the shift of the longitudinal modes.", "The zone's boundary is listed only where a wave doubles the cell.", "The dispersion's lines are in the reciprocal axes of the conventional cell, and run from Γ up to the wave that doubles the primitive cell. A point with * is interpolated, which is least sure for the lowest branches, and can make a real mode imaginary. At ζ = 0 the longitudinal modes have their shift for that direction. On a superlattice under 10 Å across, a low mode with * can be off by half or more, as one was in our test of HfVGe.", "A negative frequency is an imaginary one.", "Wavevectors q are in the reciprocal axes of the conventional cell.", "The values leave out spin–orbit coupling.", "The remaining notes are on the crystal's structure and ground state.", "Without spin–orbit coupling, a narrow gap in r²SCAN+rVV10 of a compound of Sb, Te, Hg or Tl can be too wide as well as too narrow."], "caution": "Some of these results are doubtful; see the notes after them.", "values": {"has_imaginary_modes": true, "most_imaginary_frequency_cm-1": -12, "most_imaginary_at": "q = (1/2, 1/2, 0)", "highest_frequency_cm-1": 273, "optical_frequencies_at_gamma_cm-1": [32, 39, 42, 51, 56, 70, 83, 85, 101, 107, 110, 112, 176, 204, 210, 212, 235, 245, 250, 256, 270], "highest_longitudinal_frequency_at_gamma_cm-1": 272, "frequencies_at_zone_boundary_cm-1": {"q = (1/2, 1/2, 0)": [-12, 25, 31, 33, 37, 45, 56, 57, 66, 72, 81, 94, 103, 110, 112, 177, 205, 211, 213, 233, 242, 253, 255, 273], "q = (1/2, 1/2, 1/2)": [-8, 24, 28, 36, 44, 46, 49, 58, 63, 74, 86, 90, 103, 109, 114, 177, 208, 210, 212, 233, 241, 253, 255, 273], "q = (0, 1/2, 1/2)": [6, 26, 31, 38, 42, 47, 62, 70, 73, 75, 85, 91, 97, 109, 111, 177, 206, 208, 224, 234, 245, 250, 263, 268], "q = (1/2, 0, 1/2)": [10, 22, 31, 40, 42, 45, 48, 55, 67, 78, 81, 91, 99, 104, 109, 175, 206, 208, 221, 230, 241, 250, 265, 268], "q = (0, 1/2, 0)": [12, 28, 33, 35, 47, 52, 55, 63, 67, 74, 84, 95, 99, 110, 115, 177, 205, 207, 227, 233, 245, 251, 263, 267], "q = (0, 0, 1/2)": [12, 19, 24, 30, 33, 46, 53, 58, 71, 79, 91, 96, 103, 110, 113, 176, 209, 211, 215, 237, 246, 250, 257, 270], "q = (1/2, 0, 0)": [17, 25, 32, 35, 42, 46, 52, 58, 66, 69, 81, 93, 97, 106, 110, 175, 205, 208, 221, 233, 242, 250, 265, 268]}, "dispersion_cm-1": {"(ζ, 0, 0)": {"ζ = 0": [0, 0, 0, 32, 39, 43, 51, 56, 70, 83, 85, 101, 107, 110, 112, 176, 204, 210, 218, 236, 245, 250, 256, 271], "ζ = 1/24*": [-3, 4, 8, 32, 39, 43, 51, 56, 70, 83, 85, 101, 107, 110, 112, 176, 204, 210, 218, 236, 245, 250, 257, 270], "ζ = 1/8*": [4, 14, 22, 33, 40, 43, 50, 56, 69, 82, 85, 97, 106, 110, 112, 176, 204, 210, 218, 235, 245, 250, 257, 270], "ζ = 1/4*": [13, 24, 30, 34, 42, 47, 49, 54, 65, 78, 83, 93, 102, 109, 112, 176, 204, 209, 219, 233, 244, 251, 260, 270], "ζ = 3/8*": [20, 22, 33, 36, 42, 46, 51, 60, 61, 73, 81, 92, 99, 107, 111, 175, 205, 209, 220, 232, 243, 250, 263, 269], "ζ = 1/2": [17, 25, 32, 35, 42, 46, 52, 58, 66, 69, 81, 93, 97, 106, 110, 175, 205, 208, 221, 233, 242, 250, 265, 268]}, "(0, ζ, 0)": {"ζ = 0": [0, 0, 0, 32, 39, 42, 51, 56, 70, 83, 85, 101, 108, 110, 112, 176, 204, 210, 221, 235, 245, 250, 256, 271], "ζ = 1/8*": [-5, 10, 19, 34, 39, 43, 52, 56, 70, 82, 86, 99, 106, 110, 112, 176, 204, 209, 222, 235, 245, 250, 257, 270], "ζ = 1/4*": [-3, 20, 30, 36, 42, 49, 52, 55, 68, 79, 86, 96, 104, 110, 114, 176, 204, 208, 223, 235, 245, 251, 259, 269], "ζ = 3/8*": [8, 28, 31, 36, 46, 51, 53, 60, 67, 75, 84, 94, 101, 110, 115, 177, 204, 207, 226, 234, 245, 251, 262, 268], "ζ = 1/2": [12, 28, 33, 35, 47, 52, 55, 63, 67, 74, 84, 95, 99, 110, 115, 177, 205, 207, 227, 233, 245, 251, 263, 267]}, "(0, 0, ζ)": {"ζ = 0": [0, 0, 0, 32, 39, 42, 51, 57, 70, 83, 86, 101, 107, 110, 112, 176, 208, 212, 213, 239, 245, 250, 257, 270], "ζ = 1/8*": [4, 8, 9, 31, 38, 43, 51, 57, 70, 82, 86, 100, 106, 110, 112, 176, 208, 212, 213, 238, 246, 250, 257, 270], "ζ = 1/4*": [8, 14, 16, 30, 37, 45, 51, 57, 70, 81, 88, 98, 105, 111, 112, 176, 208, 211, 214, 238, 246, 250, 257, 270], "ζ = 3/8*": [11, 18, 22, 29, 35, 45, 52, 58, 70, 80, 90, 96, 104, 111, 113, 176, 209, 211, 214, 237, 246, 250, 257, 270], "ζ = 1/2": [12, 19, 24, 30, 33, 46, 53, 58, 71, 79, 91, 96, 103, 110, 113, 176, 209, 211, 215, 237, 246, 250, 257, 270]}}, "density_of_states": {"bin_width_cm-1": 20, "percent_of_modes": [5, 13, 15, 9, 10, 11, 0, 0, 4, 0, 11, 6, 11, 6], "percent_imaginary": 0.3}, "mean_frequency_cm-1": null, "zero_point_energy_meV_per_atom": null, "vibrational_entropy_J_per_K_mol_atoms": null, "isochoric_heat_capacity_J_per_K_mol_atoms": null}, "structure": {"cell": {"a": 4.731, "b": 6.494, "c": 9.32, "alpha": 83.84, "beta": 103.87, "gamma": 113.53}, "sites": [["As", "1a", 0, 0, 0], ["As", "1a", 0.3457, 0.4919, 0.7896], ["Te", "1a", 0.1882, 0.0903, 0.4046], ["Te", "1a", 0.127, 0.4928, 0.3755], ["Se", "1a", -0.1098, 0.4771, 0.5986], ["Se", "1a", 0.0659, 0.3917, -0.0098], ["Se", "1a", 0.5315, 0.8936, 0.8015], ["Se", "1a", 0.7211, 0.8827, 0.1993]], "relaxed_in": "r²SCAN+rVV10", "starting_structure": "a calculated one from the Alexandria database"}, "ground_state": {"method": "r²SCAN+rVV10", "program": "our DFT code", "energy_above_hull_meV_per_atom": 67, "magnetic_order": "none"}, "notes_on_the_results": {"notes": ["There are imaginary modes at 2 of the 8 wavevectors that were calculated. The lowest calculated mode is 12i cm⁻¹ at q = (1/2, 1/2, 0). It has 54% of its kinetic energy on Se and 40% on As. So the crystal would probably distort at 0 K, unless zero-point motion prevents it. Heat can make such a structure stable, which harmonic phonons can't show.", "The sums over the modes don't count as values, since they need every mode to be real. With every imaginary mode, which is 0.3% of all, taken as a real one of the same size, the sums over the zone give a mean frequency of 125 cm⁻¹, a zero-point energy of 23.3 meV per atom, and at 298 K an entropy of 46.0 and a heat capacity of 23.9 J/(K·mol of atoms). The lowest gap in the spectrum runs from 115 to 175 cm⁻¹.", "The remaining notes are on the crystal's structure and ground state.", "The crystal's relaxation moved far from the starting structure."]}, "run_times": {"this_property": ["Our DFT code, r²SCAN+rVV10 single point, 226 runs: from 11 s (8 atoms, 128 k-points) to 55 s (16 atoms, 64 k-points) on 16 vCPUs, summing to 1.7 h.", "Our DFT code, r²SCAN DFPT permittivity and Born charges with their ground state (8 atoms, 105 k-points, further k-points of its own for the field's response): 82 s on 16 vCPUs (AMD EPYC).", "phonopy, phonon spectrum and thermal properties from given force constants (8 atoms): 3 s on 4 vCPUs (AMD EPYC).", "phonopy, phonon density of states from given force constants (8 atoms): 2 s on 4 vCPUs (AMD EPYC).", "phonopy, phonon dispersion from given force constants (8 atoms): 1 s on 4 vCPUs (AMD EPYC).", "Together these used 27 vCPU-hours."]}}